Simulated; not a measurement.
{"formula": "BaSn2S5", "space_group": "Pccn", "property": "surface energy and band edges", "of": {"face": "(0 1 0)", "terminations": ["half a plane of S, with Sn at 0.81 Å beneath it as cut", "half a plane of S, with BaS at 1.22 Å beneath it as cut"]}, "method": {"name": "r²SCAN+rVV10 on a slab", "program": "dft"}, "notes": ["The cut leaves half of one plane on each side, and a face that ends in a whole plane can have very different values.", "The cut breaks 7.9 Ba–S (3.20 to 3.54 Å) and 5.3 Sn–S (2.45 to 2.54 Å) bonds per nm², for the two new faces together.", "The slab's two sides differ, so its energy and stress are their means, and any pair of numbers is in the order of the terminations.", "The slab is bare and stoichiometric. A learned potential (PET-OMat) chose its cut.", "The values leave out spin–orbit coupling.", "The remaining notes are on the crystal's structure and ground state.", "The gap in r²SCAN+rVV10 is typically 20 to 30% too narrow, by our tests."], "caution": "Some of these results are doubtful; see the notes after them.", "structure": {"cell": {"a": 6.673, "b": 10.693, "c": 11.352}, "sites": [["Ba", "4c", 0.25, 0.25, 0.1979], ["Sn", "8e", 0.2463, 0.5597, 0.4716], ["S", "4d", 0.25, 0.75, 0.3438], ["S", "8e", 0.0499, 0.5287, 0.6505], ["S", "8e", 0.0708, 0.1357, 0.4364]], "relaxed_in": "r²SCAN+rVV10", "starting_structure": "a measured one from the Crystallography Open Database", "slab": {"atoms": 64, "thickness_A": 21.4, "surface_cell": {"a": 6.67, "b": 11.35, "gamma": 90.0}}}, "values": {"mean_surface_energy_J_per_m2": null, "ionisation_energy_eV": null, "electron_affinity_eV": null}, "ground_state": {"method": "r²SCAN+rVV10", "program": "dft", "energy_above_hull_meV_per_atom": 6, "magnetic_order": "none"}, "notes_on_the_results": {"notes": ["As cut, the slab has an electric field inside, from a polar cut or from charge that passes between its sides, and it wasn't relaxed. Another termination of this face needn't have one. Such a field tilts a slab's levels, and makes its energy depend on its thickness. So its figures are unreliable, and none is given as a value."], "on_the_method": {"known_error": "None applies, since it gives no value."}}, "run_times": {"this_property": ["The learned potential PET-OMat, first guess at the structure, which DFT may not use (32 atoms): 11 s on 4 vCPUs (Intel Xeon).", "The learned potential PET-OMat, screening and relaxations of candidate slabs, 3 runs (at most 128 atoms): from 94 s (1 face) to 10 min (13 faces) on 16 vCPUs (AMD EPYC), summing to 14 min.", "r²SCAN+rVV10 relaxation in a fixed cell, 8 runs (6 k-points, cell with vacuum): from 23 s (32 atoms, 6 steps) to 2.0 min (96 atoms, 8 steps) on 16 vCPUs (AMD EPYC), summing to 6.7 min.", "r²SCAN+rVV10 single point, 6 runs (32 atoms): from 26 s (18 k-points) to 44 s (6 k-points, cell with vacuum) on 4 vCPUs, summing to 3.4 min.", "r²SCAN+rVV10 single point, 13 runs: from 10 s (32 atoms, 24 k-points) to 3.4 min (64 atoms, 45 k-points, cell with vacuum) on 16 vCPUs (AMD EPYC), summing to 9.0 min.", "r²SCAN+rVV10 single point with band energies, 5 runs: from 9 s (32 atoms, 18 k-points, bands at 1 k-point) to 2.7 min (96 atoms, 6 k-points, bands at 14 k-points, cell with vacuum) on 16 vCPUs (AMD EPYC), summing to 6.8 min.", "r²SCAN+rVV10 single point with band energies (32 atoms, 12 k-points, bands at 1 k-point): 23 s on 4 vCPUs (Intel Xeon).", "HSE06 single point with band energies (32 atoms, 12 k-points, bands at 3 k-points): 34 s on 32 vCPUs (AMD EPYC).", "HSE06 single point, 4 runs (cell with vacuum): from 46 s (32 atoms, 4 k-points) to 79 s (64 atoms, 2 k-points) on 16 vCPUs (AMD EPYC), summing to 4.0 min.", "Together these used 11 vCPU-hours.", "These runs were for 5 cuts of its faces together."]}}